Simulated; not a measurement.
{"fragment": "Al(N(CH3)2)(CH3)2", "formula": "AlC4H12N", "face": "Al₃Ti(110)", "about": "Part of a network of reactions for the thermal atomic layer deposition of Al3Ti on itself. The slab was cut from the crystal at rev-vdW-DF2's lattice (a = 3.833, c = 8.610 Å), and is 8.1 Å thick, with its lowest 57% of atoms held and Al outermost. In rev-vdW-DF2 it had the lowest surface energy of 23 endings of 9 low-index faces that aren't polar, each in its smallest cell, at chemical potentials midway between those of the film's equilibria with its two neighbouring solids. In rev-vdW-DF2's tests of this slab with Cl, CO and an adatom, a finer k-mesh than the energies' moved an energy of adsorption by up to 0.03 eV (1.9%), a wider cell (where the site was the same) by 0.007 eV (0.5%), and more held layers by 0.07 eV (4.5%), where the percentages are of those energies' mean size.", "method": "Plane-wave PAW DFT. rev-vdW-DF2 made the structures and vibrations, from starts that learned potentials proposed, and r²SCAN+rVV10, optB88-vdW and RPBE are single points on those structures. optB88-vdW is close kin to rev-vdW-DF2, so their agreement shows little, and RPBE has no dispersion, so it binds large fragments too weakly. A star marks what is adsorbed. Each fragment is alone in its cell on a clean face, where a film that grows is crowded and rough. Energies are electronic, with no zero-point energy unless they say so. The slab is Al66Ti18, with its lowest 48 atoms held, in a cell of 1.40 nm² by 25 Å, with a dipole correction. Its k-mesh is 2×2 shifted for structures and 3×3 shifted for energies, which are extrapolated from a Gaussian smearing of 0.2 eV. Each energy had a search for lower electronic states. rev-vdW-DF2's also tested for a magnet, and the other methods have spin only where it found one. Free molecules and solids were relaxed in rev-vdW-DF2 too, in cells and meshes of their own, and each method has one cutoff for them and the slab. Atoms count as bonded within 1.22 times the sum of their covalent radii plus 0.1 Å, and hollows of different stacking aren't told apart. Wavenumbers are with the slab held still, so by the reduced mass the stretch of a bond to one of its atoms is too low, by up to about half where that atom is much the lighter.", "search": "The learned potential PET-MAD relaxed 112 starts, which were made by docking it at random sites. It then tried 96 changes to the lowest. Another learned potential relaxed 144 more starts. DFT relaxed 4 of the proposed structures.", "known_errors": ["Against 9 binding energies of H, O and small molecules on Ru, Rh and Ir, derived from measurements, the mean absolute error was 0.33 eV (29% of the mean size) in rev-vdW-DF2, 0.49 (43%) in r²SCAN+rVV10, 0.33 (29%) in optB88-vdW and 0.29 (25%) in RPBE. In rev-vdW-DF2, all of them were too strong. RPBE's error is mostly that of NH₃ and two alkanes, which it binds too weakly or not at all. In rev-vdW-DF2, 7 differences between them of over 0.2 eV (0.61 on average) were 25% off, and 100% had the right sign. So rev-vdW-DF2 missed our pass mark (0.2 eV and 25%, with differences under 50% off and 85% right in sign). Trends between faces are barely tested. No measured case had a halogen, a precursor or a large ligand, or was on Mo or a compound.", "In all 26 whole reactions that were checked against tabulated enthalpies (of metal halides, carbonyls and RuO₄), all four methods put the way from the gaseous precursor to the film too far uphill, by a mean 1.6 to 1.9 eV a molecule (47% to 57% of the mean size). Their spread doesn't show this error, and how it's shared among the steps is unknown.", "A random 75 early fragments were searched again, about three times as hard and from another seed. In rev-vdW-DF2 that found a state over 0.1 eV lower (3% of a mean formation energy) in 6 of them, by at most 0.8 eV. The larger ones among them had had about 50 to 65 starts on PET-MAD, where later ones have 112."], "first_starts_that_became_something_else_on_PET-MAD": {"Al(N(CH3)2)(CH3)* + CH3*": 25}, "adsorption_energy_eV": {"reaction": "Al(N(CH3)2)(CH3)2(g) → Al(N(CH3)2)(CH3)2*", "rev-vdW-DF2": -1.69, "r²SCAN+rVV10": -1.9, "optB88-vdW": -1.68, "RPBE": -0.46, "range": "1.44 eV, 101% of their mean size (0.22 eV without RPBE)", "signs": "agree"}, "formation_energy_eV": {"reaction": "Al(solid) + 4 CH4(g) + NH3(g) → Al(N(CH3)2)(CH3)2* + 3.5 H2(g)", "rev-vdW-DF2": 1.15, "r²SCAN+rVV10": 1.32, "optB88-vdW": 0.92, "RPBE": 2.94, "range": "2.02 eV, 128% of their mean size (0.40 eV without RPBE)", "signs": "agree"}, "desorption": {"about": "Whole, by detailed balance with an ideal gas, assuming that every collision sticks with no barrier, on 15 sites a nm². It may react sooner. The adsorbate's atoms vibrate harmonically on a rigid slab, with imaginary modes and those under 50 cm⁻¹ raised to that, which understates the entropy of what is loosely bound.", "°C": [200, 300, 400], "rev-vdW-DF2_zero_point_change_on_adsorbing_eV": 0.04, "free_energy_of_adsorption_at_10_Pa_eV": {"rev-vdW-DF2": [-0.15, 0.16, 0.46], "r²SCAN+rVV10": [-0.36, -0.05, 0.26], "optB88-vdW": [-0.14, 0.17, 0.47]}, "log10_rate_constant_per_s": {"rev-vdW-DF2": [2.3, 5.2, 7.3], "r²SCAN+rVV10": [0.1, 3.5, 5.8], "optB88-vdW": [2.4, 5.3, 7.4], "range": [2.3, 1.8, 1.6]}, "unbound_at_this_structure_or_too_weakly_bound_for_a_rate_in": ["RPBE"]}, "in_rev-vdW-DF2": {"bonded": "Al to 2 Al and 1 Ti; C to 1 Al; N to 1 Al", "bonds_to_the_slab_Å": {"Al1–Al(s)": [2.61, 2.77], "Al1–Ti(s)": [2.96], "C2–Al(s)": [2.23], "N14–Al(s)": [2.0]}, "own_bonds_Å": {"Al1–C2": 2.2, "Al1–C6": 1.98, "Al1–N14": 2.0, "C10–N14": 1.48, "N14–C15": 1.48}, "bader_charge_e": -0.91, "bader_charges_e": {"Al1": 1.57, "C2": -0.86, "C6": -0.69, "C10": 0.29, "N14": -1.5, "C15": 0.3}, "work_function_eV": {"clean": 4.3, "with_it": 3.91}, "d_band_centre_of_the_bonded_atoms_when_clean_eV": 1.23, "largest_move_of_a_slab_atom_Å": 0.16, "wavenumbers_cm-1": "62 78 89 125 133 157 167 179 204 206 258 267 272 291 306 324 379 448 484 543 608 626 647 662 893 1024 1073 1098 1134 1175 1190 1206 1381 1385 1391 1396 1403 1413 1417 1436 1439 1453 2870 2895 2907 2908 2933 2942 2967 2974 2975 2984 2993 3007", "poses_and_their_eV_above_it_on_the_structures_mesh": [["Al to 2 Al and 1 Ti; C to 1 Al; N to 1 Al", 0.0], ["Al to 2 Al and 1 Ti; N to 1 Al", 0.03]], "structure_Å": "Al1 0.00 0.00 1.67; C2 -1.56 1.41 2.30; H3 -1.83 2.48 2.27; H4 -1.01 1.31 3.25; H5 -2.50 0.84 2.41; C6 -0.20 -1.35 3.11; H7 -0.16 -0.89 4.12; H8 -1.17 -1.87 3.04; H9 0.58 -2.12 3.07; C10 2.66 0.43 2.63; H11 2.82 -0.48 2.04; H12 3.60 1.02 2.62; H13 2.45 0.14 3.68; N14 1.53 1.21 2.08; C15 1.36 2.43 2.90; H16 1.11 2.18 3.95; H17 0.56 3.07 2.49; H18 2.29 3.02 2.90; Ti(s) 0.17 -0.48 -1.24; Al(s) 1.62 1.64 0.13; Al(s) -1.26 1.66 0.10"}, "doubts": ["Some of these results are doubtful; see the notes after them."], "notes_on_the_results": {"doubts": ["In DFT 1 of its 4 starts didn't stay whole, and the lowest of those became Al(N(CH3)2)(CH3)* + CH3*, so this minimum may be a high and short-lived one, whose energy is no guide to how strongly the face binds it."]}, "run_times": ["a search for a fragment's poses with the learned potential PET-MAD (102 atoms): 718 s on 16 vCPUs (AMD EPYC).", "relaxations with a learned potential, and not DFT (102 atoms): 35 s on one shared H100.", "rev-vdW-DF2 relaxation of a slab, 5 runs (84 to 102 atoms): 22 to 923 s each on 16 vCPUs (AMD EPYC, Intel Xeon).", "rev-vdW-DF2 single point on a slab, with a search for lower electronic states, 4 runs (84 to 102 atoms): 16 to 720 s each on 16 vCPUs (AMD EPYC, Intel Xeon).", "r²SCAN+rVV10 single point on a slab, with a search for lower electronic states, 2 runs (84 to 102 atoms): 87 to 150 s each on 16 vCPUs (AMD EPYC).", "optB88-vdW single point on a slab, with a search for lower electronic states, 2 runs (84 to 102 atoms): 23 to 34 s each on 16 vCPUs (AMD EPYC).", "RPBE single point on a slab, with a search for lower electronic states, 2 runs (84 to 102 atoms): 21 to 33 s each on 16 vCPUs (AMD EPYC).", "rev-vdW-DF2 force constants of an adsorbate by finite differences in the DFT code, 3 runs (102 atoms): 411 to 2,276 s each on 16 vCPUs (AMD EPYC, Intel Xeon)."]}